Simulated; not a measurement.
{"material": "FeAl on 6H-SiC(000-1)", "family": "contacts to silicon carbide", "design": {"semiconductor": "6H-SiC", "face": "(000-1)", "contact": "FeAl"}, "method": "Our DFT code. The contact is strained by up to 7% to fit the semiconductor's face, in up to eight orientations. For each, the learned potential PET-MAD searches where the two crystals end and how their outer atoms lie. Cells are ranked by its interface energy plus its energy for straining 1 nm of the contact. The lowest four, of those within 0.4 J/m² of the lowest, are relaxed in r²SCAN with PAW at 480 eV. Each alternates semiconductor and contact, with no vacuum and two interfaces, which are searched separately. Unless the face is polar, its barrier is the mean of the two. The electrostatic potential in the semiconductor's middle places the bulk's HSE06 band edges against r²SCAN's Fermi level, and the result is the mean over the cells. A cell's k-mesh is shifted to leave out the zone's centre and its other high-symmetry points, so that r²SCAN's narrow gap holds the Fermi level back less. VASP supplied the edges' small steps from the k-mesh to the true extrema, and the valence edge's rise by spin–orbit coupling.", "check_against_measurements": {"summary": "This method failed its comparison with measurements on such contacts. Against 8 published barriers of cleanly laid or reacted contacts on bare 6H-SiC, it was 0.39 eV off (root mean square), and 0.18 eV too high on average. Seven more, on oxygen-covered 3C-SiC, were 0.71 eV too low. Over all 15, the difference between two contacts was 0.51 eV off, which is worse than the 0.41 eV of predicting none, and had the right sign in only 12 of 23 pairs that differ by 0.2 eV or more. Most compounds, and interface energies, are unchecked. The calculated gaps are 0.11 to 0.14 eV under the measured ones in Hara's thesis (Kyoto University). So these values are this method's, and aren't known to be a real contact's.", "properties": {}}, "no_result": "1 of its 1 cells gave no result, as their electrons didn't reach self-consistency, their distances or energies were impossible, or their runs were lost.", "run_times": ["structure search with the learned potential PET-MAD (168 atoms): 657 s on 16 vCPUs (AMD EPYC)."]}